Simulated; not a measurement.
{"formula": "CuAl2S4", "space_group": "I-42m", "property": "magnetic ground state among collinear orders", "method": {"name": "r²SCAN", "program": "dft", "known_error": "On metals with no moment on V to Ni or in an f shell in our tests, it told rightly whether a magnet has a net moment or is an antiferromagnet in 4 of 7, gave moments to 7 of 18 that have no magnetic order, and made weak magnets' moments several times too large. Its competing phases and elements may have used any of our builds. Put on one zero, their energies agreed within 0.13 meV per atom in nine of ten, but about one magnetic run in fifty ended in another state."}, "notes": ["The moments are spins alone, and a site's is that within a sphere whose radius is about 0.4 of its atom's shortest bond.", "r²SCAN can give a metal moments that are too large, or that the real one lacks, and can choose the wrong order."], "caution": "Some of these results are doubtful; see the notes after them.", "structure": {"cell": {"a": 5.079, "c": 11}, "sites": [["Cu", "2a", 0, 0, 0], ["Al", "4d", 0, 0.5, 0.25], ["S", "8i", 0.2448, 0.2448, 0.3749]], "relaxed_in": "r²SCAN", "starting_structure": "a calculated one from the Alexandria database"}, "values": {"magnetic_order": "ferromagnetic", "kind_of_order_is_decided_in_this_method": false, "net_moment_μB_per_formula_unit": 1.0, "magnetisation_T": 0.082, "site_moments_μB": {"Cu": 0.34, "S": 0.11}, "spin_polarisation_at_fermi_level_percent": -89, "whole_band_gap_of_the_insulating_spin_eV": 3.27, "list_of_orders": [{"order": "parallel spins", "energy_meV_per_magnetic_atom": 0}, {"order": "spins opposed in all of the Cu–Cu pairs at 5.08 Å and half at 6.57 Å", "energy_meV_per_magnetic_atom": 3.1}, {"order": "spins opposed in none of the Cu–Cu pairs at 5.08 Å and all at 6.57 Å", "energy_meV_per_magnetic_atom": 3.5}, {"order": "spins opposed in 1/4 of the Cu–Cu pairs at 5.08 Å and 1/4 at 6.57 Å", "energy_meV_per_magnetic_atom": 9.2}]}, "ground_state": {"method": "r²SCAN", "program": "dft", "energy_above_hull_meV_per_atom": 75}, "notes_on_the_results": {"notes": ["By their coarse meshes of k-points, the list's energies can be several meV off.", "The polarisation is averaged over about 0.1 eV, and is negative since it favours the minority spin.", "Another structure of this formula, one from OQMD in space group Fd-3m, lies 28 meV per atom below the crystal.", "The magnetic order is undecided, since the lowest states are too close to rank with confidence. One of them has opposed spins and no net moment, and the values are for another.", "This is the lowest state found from eight collinear starts. The list's distances and energies, per Cu, are from rougher runs with fewer k-points, on the structure relaxed from parallel spins. With the two compared states relaxed and with the full k-points, the best other state lies 2.4 meV per Cu higher. The list leaves out the state without moments, which lies at +30.", "It is a half-metal, with its gap in the majority spin. The polarisation's average reaches an edge of that gap, so the polarisation isn't a half-metal's 100% in the other spin, and the crystal may only be near one."]}}